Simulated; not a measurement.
{"material": "amorphous Hf₈₅Lu₉Sr₆ oxide", "nominal_atomic_percent": {"Hf": 29.36, "Lu": 3.11, "O": 65.46, "Sr": 2.07}, "how_its_cells_were_made": "The learned potential PET-MAD-S 1.6 cooled 6 melts of about 100 atoms (starting temperature 4200 to 4500 K) at 92 to 99 K/ps, with its pressure corrected to DFT's, to 45% of their starting temperature, and then to 300 K in a few ps. VASP, in r²SCAN+rVV10 without spin, then relaxed each glass's atoms and volume at 0 K. Springs kept the hot anions from pairing. So fast a quench leaves more disorder than a real glass has, and the composition may really crystallise or unmix.", "cell": "Number 4 of 6. One cell's values scatter about the glass's.", "atoms_in_the_cell": {"Hf": 30, "Lu": 2, "O": 65, "Sr": 2}, "structure": {"method": "A learned potential's quench, last relaxed in r²SCAN+rVV10 by our DFT code.", "cubic_cell_side_angstrom": 10.755, "positions_angstrom": {"Hf": [[4.84, 6.9, 5.95], [6.85, 10.52, 9.98], [3.26, 5.45, 8.6], [9.32, 9.66, 1.86], [3.86, 0.89, 1.84], [0.63, 1.67, 3.61], [1.01, 7.49, 1.82], [1.74, 8.1, 7.28], [7.32, 1.93, 1.8], [8.38, 2.41, 8.66], [3.17, 2.52, 5.25], [9.88, 4.6, 2.65], [3.99, 10.63, 7.7], [10.2, 1.86, 0.52], [4.09, 6.93, 2.79], [5.82, 0.95, 5.0], [3.1, 2.28, 9.78], [2.26, 4.4, 2.0], [7.41, 9.49, 6.91], [5.64, 3.46, 7.77], [3.3, 9.58, 4.5], [3.73, 8.6, 10.41], [1.6, 5.45, 5.35], [10.51, 9.22, 5.04], [7.58, 6.56, 3.28], [6.29, 9.31, 2.35], [1.25, 10.38, 9.77], [0.13, 5.19, 9.67], [5.6, 3.86, 3.61], [0.92, 2.74, 7.43]], "Lu": [[8.81, 2.0, 5.44], [9.49, 8.32, 9.63]], "O": [[9.4, 6.28, 9.03], [7.59, 3.19, 6.9], [4.25, 6.82, 9.72], [10.0, 7.92, 0.9], [10.03, 3.1, 4.09], [7.48, 0.65, 8.27], [0.29, 9.12, 8.4], [5.99, 7.12, 2.0], [2.39, 0.46, 3.24], [5.76, 0.7, 0.95], [0.28, 4.54, 6.73], [10.66, 8.74, 3.13], [4.43, 9.04, 1.46], [8.94, 3.06, 1.64], [10.12, 10.39, 10.62], [3.16, 0.31, 10.73], [2.11, 3.65, 3.94], [10.19, 0.38, 4.67], [4.69, 1.68, 8.44], [3.71, 8.66, 6.42], [1.5, 6.55, 8.97], [5.05, 10.61, 3.46], [2.75, 9.29, 8.7], [6.23, 3.57, 1.77], [6.11, 5.66, 4.46], [7.63, 0.24, 5.45], [8.32, 5.6, 1.76], [4.38, 2.24, 3.51], [6.96, 3.68, 9.27], [8.16, 1.4, 10.65], [9.06, 5.64, 4.23], [2.72, 6.42, 1.31], [0.69, 3.02, 1.88], [2.23, 1.08, 8.17], [1.56, 9.58, 5.76], [9.93, 3.36, 9.66], [2.8, 3.81, 6.72], [4.34, 3.95, 9.47], [1.09, 1.63, 10.22], [1.76, 8.82, 0.34], [7.54, 9.24, 0.65], [1.81, 3.9, 9.15], [7.69, 8.98, 8.85], [7.75, 0.1, 2.59], [2.47, 8.26, 3.2], [7.08, 2.37, 3.92], [5.1, 5.36, 7.36], [9.89, 1.88, 7.35], [1.29, 1.89, 5.64], [5.63, 10.4, 6.6], [5.21, 2.86, 5.75], [0.91, 5.72, 3.27], [5.1, 9.78, 9.34], [6.59, 7.7, 6.47], [3.23, 2.71, 1.05], [10.41, 0.64, 2.13], [7.99, 8.49, 3.24], [4.19, 4.87, 2.5], [3.7, 0.6, 5.67], [0.57, 7.16, 5.81], [3.44, 6.09, 4.57], [9.1, 8.64, 6.26], [2.83, 6.4, 6.87], [0.41, 5.39, 0.88], [4.96, 8.25, 4.18]], "Sr": [[6.25, 5.35, 0.11], [8.87, 6.09, 6.61]]}}, "density": {"method": "The volume that VASP's r²SCAN+rVV10 gave after the learned potential's quench.", "known_error": "It was 4% from the measured density (root mean square) in 45 oxide glasses and dense films.", "g_per_cm3": 9.24}, "thermal_conductivity": {"method": "Calculated by the harmonic theory of Allen and Feldman, in r²SCAN+rVV10 without spin, by our plane-wave PAW DFT code. That relaxed the cell's atoms again at its volume, to 0.003 eV/Å, and found its force constants by perturbation theory, at 500 eV and Γ. They were interpolated to 4×4×4 wavevectors, with the long-ranged forces of the Born charges. A mode's diffusivity sums its couplings to the others by the heat flux, and we gave that sum's delta function a Gaussian's standard deviation of 1.1 meV, which is four spacings of the lower half of the modes. The modes have Bose–Einstein statistics, and the structure is frozen at every temperature. Anharmonicity, the long free paths of sound waves, any electrons' heat and a film's interfaces are left out.", "known_error": "It usually reads low, and it failed its check on films. For about 55 bulk oxide glasses at room temperature, it gave a median 0.8 of the measured value, and 0.65 to 1.1 for eight in ten. About a quarter of those were measured as diffusivities, which we multiplied by our own heat capacities. For 19 oxide and nitride films the median was 0.8 too, but that range was 0.5 to 1.6, and it predicted the changes between one laboratory's films no better than assuming none. In–Zn and In–Ga–Zn oxides read 0.45 to 0.75, and no oxide of Hf or Zr could be checked. Other temperatures are nearly unchecked, and the cold values can be much lower still, as Si₃N₄'s was at 100 K.", "at_300_k_w_per_m_k": 0.801, "along_x_y_and_z_at_300_k_w_per_m_k": [0.812, 0.813, 0.779], "by_temperature_w_per_m_k": {"100 K": 0.394, "150 K": 0.541, "200 K": 0.656, "250 K": 0.74, "300 K": 0.801, "400 K": 0.878, "500 K": 0.92, "600 K": 0.946}}, "dielectric_response": {"method": "Perturbation theory in r²SCAN+rVV10 by our DFT code, on a shifted 2×2×2 mesh, with the ions' part from the harmonic modes at Γ. One soft mode can dominate that part in a cell.", "known_error": "These weren't themselves checked against measurements. In 356 oxide cells both constants were a median 2% above those of a method in VASP, whose static constant erred by about 25% against measured oxides. That one was 1.6 to 1.8 times too high for five of nine films with much La or Zr, and only 0.4 to 0.6 of the four highest measured constants, those of Nb₂O₅, SrTa₂O₆, LaLuO₃ and a bismuth borate.", "electronic_dielectric_constant": 4.28, "static_dielectric_constant": 18.7, "mean_born_charges_e": {"Hf": 4.86, "Lu": 3.78, "O": -2.45, "Sr": 2.77}}, "run_times": ["r²SCAN+rVV10 relaxation, perturbation theory with a field and Allen–Feldman sums in our DFT code (99 atoms): 1,001 s on 16 vCPUs (AMD EPYC)."]}